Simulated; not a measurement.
{"formula": "BaPdGe3", "space_group": "I4mm", "property": "phonon-limited electrical resistivity", "method": {"name": "Harmonic phonons and their coupling to the electrons by linear response in r²SCAN, without spin–orbit coupling, and then the Boltzmann equation, whose result our own script scales to the converged plasma energy", "program": "dft", "known_error": "In our tests it gave 0.35 to 1.6 times the measured resistivities of 37 compounds, and typically 0.85 times."}, "notes": ["The mesh of phonons stands for a supercell 13 Å wide. The electrons' smearing of 0.4 eV, with which the phonons were calculated, can hide a weak charge-density wave. For the sums over the Fermi surface, the phonons and their coupling were interpolated onto a much denser mesh.", "The resistivity that is given without an axis is the inverse of the conductivity's mean over directions, the mean free path is a mean too, and the plasma energy a root mean square.", "In our tests on 20 superconductors, λ in r²SCAN was typically 1.5 times the value inferred from experiment."], "structure": {"cell": {"a": 4.574, "c": 10.424}, "sites": [["Ba", "2a", 0, 0, 0], ["Pd", "2a", 0, 0, 0.3529], ["Ge", "2a", 0, 0, 0.6038], ["Ge", "4b", 0, 0.5, 0.2465]], "relaxed_in": "r²SCAN", "starting_structure": "a calculated one from the Materials Project"}, "values": {"resistivity_300K_microohm_cm": 22, "resistivity_by_axis_300K_microohm_cm": {"a": 19, "c": 35}, "resistivity_rise_300K_percent_per_K": 0.35, "resistivity_77K_microohm_cm": 4.0, "resistivity_of_8nm_wire_along_best_of_three_axes_300K_microohm_cm": 34, "current_weighted_mean_free_path_300K_nm": 8.0, "drude_lifetime_300K_fs": 9.0, "electronic_thermal_conductivity_by_wiedemann_franz_300K_W_per_m_K": 33, "plasma_energy_eV": 5.0, "plasma_energy_by_axis_eV": {"a": 5.4, "c": 3.9}, "root_mean_square_fermi_speed_1e6_m_per_s": 0.78, "states_of_both_spins_at_fermi_level_per_eV_per_atom": 0.34, "electron_phonon_coupling_lambda": 0.47, "transport_electron_phonon_coupling": 0.46, "phonon_energy_below_which_half_of_the_transport_coupling_lies_meV": 14, "phonon_energy_below_which_half_of_the_resistivity_at_77K_lies_meV": 12}, "ground_state": {"method": "r²SCAN", "program": "dft", "energy_above_hull_meV_per_atom": 0, "magnetic_order": "none"}, "notes_on_the_results": {"notes": ["In μΩ cm, the resistivity is 1207 times the transport coupling, λ_tr, over the square of the plasma energy in eV, times 0.97 for how fully 300 K excites the phonons, and times 1.00 for the rest: the current favours the states that scatter least, and the bands change within kT of the Fermi level. The rise with temperature and the value at 77 K are by Ziman's formula, which at 77 K lay 10 to 80% above the full Boltzmann equation in our tests.", "The wire is a square one along a, the best of three directions at right angles, whose walls scatter every electron diffusely. Wires in other directions may differ: in our two tests on cubic metals, they gave up to 7% more in NiAl, and about twice as much in ReO₃.", "The mean free path isn't scaled to the converged plasma energy, and its convergence with the mesh for the Fermi surface wasn't checked. With an eighth of the points on the mesh for the Fermi surface, the resistivity comes out 3% higher, and changes by up to 3% along single directions, and the wire's differs by 1%. The full mesh's density of states is within 3% of the converged one. The phonons' own mesh wasn't refined. At q = (0.5, 0, 0.5) in the reciprocal axes of the cell that is given, where a distortion would double the primitive cell, the phonons are merely interpolated, so an instability there could be missed."]}, "run_times": {"this_property": ["r²SCAN single point, 2 runs (5 atoms): 4 s (75 k-points) and 14 s (864 k-points) on 4 vCPUs (AMD EPYC).", "r²SCAN relaxation (5 atoms, 400 k-points, 3 steps): 14 s on 4 vCPUs (AMD EPYC).", "r²SCAN DFPT electron–phonon coupling with its ground state, Boltzmann resistivity and Eliashberg equations (5 atoms, 432 k-points, 16-point q-mesh, 8,192-point fine k- and q-mesh): 27 min on 60 vCPUs (Intel Xeon).", "Together these used 27 vCPU-hours."]}}